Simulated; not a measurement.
{"material": "amorphous Fe₃₉Co₃₃B₂₈", "nominal_atomic_percent": {"B": 28.0, "Co": 33.0, "Fe": 39.0}, "how_its_cells_were_made": "The learned potential PET-OMat-S 1.0 cooled 4 melts of about 100 atoms (starting temperature 2500 to 2700 K) at 69 to 73 K/ps, with its pressure corrected to DFT's, to 45% of their starting temperature, and then to 300 K in a few ps. VASP, in r²SCAN at one k-point, with collinear spin from a ferromagnetic start, then relaxed each glass's atoms and volume at 0 K. So fast a quench leaves more disorder than a real glass has, and the composition may really crystallise or unmix.", "cell": "Number 4 of 4. One cell's values scatter about the glass's.", "atoms_in_the_cell": {"B": 28, "Co": 34, "Fe": 40}, "structure": {"method": "A learned potential's quench, relaxed in r²SCAN by VASP.", "cubic_cell_side_angstrom": 9.963, "positions_angstrom": {"B": [[6.97, 7.05, 2.84], [7.93, 0.69, 0.19], [2.64, 0.98, 5.63], [6.16, 7.82, 7.92], [3.03, 7.61, 9.11], [1.64, 6.29, 6.0], [1.42, 4.65, 6.87], [2.51, 3.55, 3.22], [1.17, 8.35, 2.85], [0.08, 9.34, 7.79], [0.76, 3.85, 0.49], [4.17, 8.54, 4.36], [6.7, 7.66, 1.2], [0.3, 2.0, 8.01], [0.62, 8.83, 1.22], [8.12, 6.65, 1.31], [3.83, 9.39, 5.96], [4.2, 3.25, 7.09], [7.83, 9.34, 4.85], [5.59, 1.31, 2.46], [8.8, 9.37, 6.32], [6.97, 4.02, 7.05], [5.77, 0.81, 8.02], [6.81, 3.99, 0.13], [7.4, 4.03, 3.07], [3.07, 1.62, 0.91], [2.92, 7.95, 3.22], [9.73, 4.74, 4.48]], "Co": [[4.57, 6.55, 8.25], [9.52, 5.69, 6.61], [4.21, 1.17, 6.82], [8.49, 0.6, 8.05], [1.01, 8.16, 9.2], [1.71, 2.21, 9.44], [7.83, 4.22, 5.21], [3.71, 2.88, 5.06], [4.35, 4.52, 3.2], [2.59, 7.87, 1.22], [3.69, 1.98, 2.76], [8.66, 8.52, 0.38], [0.52, 8.05, 6.35], [6.71, 9.36, 9.11], [6.24, 5.83, 4.21], [1.86, 0.2, 2.24], [6.04, 2.81, 3.85], [8.98, 2.8, 3.51], [6.75, 9.61, 1.62], [2.16, 0.0, 7.58], [0.97, 2.28, 1.82], [0.71, 4.47, 2.62], [0.4, 4.08, 8.46], [8.48, 2.77, 7.36], [6.22, 8.55, 4.01], [1.58, 6.26, 8.04], [4.49, 9.09, 8.02], [9.35, 6.31, 9.28], [5.44, 4.22, 8.41], [7.98, 4.56, 8.64], [6.76, 2.18, 9.07], [6.15, 2.31, 6.49], [4.23, 9.54, 2.4], [6.62, 9.52, 6.55]], "Fe": [[2.16, 2.64, 6.97], [6.79, 6.47, 9.5], [9.11, 2.48, 9.85], [1.83, 4.59, 4.84], [5.38, 4.5, 5.78], [7.29, 2.35, 1.59], [5.07, 3.19, 1.07], [5.29, 7.5, 5.96], [0.2, 6.86, 1.68], [8.39, 7.89, 7.85], [2.77, 3.74, 1.17], [3.55, 6.45, 4.68], [4.21, 5.73, 0.57], [4.89, 8.16, 0.24], [7.37, 0.76, 3.49], [9.23, 0.67, 1.93], [2.15, 9.18, 4.69], [0.46, 0.84, 6.26], [0.29, 0.37, 9.69], [5.14, 0.77, 0.44], [2.89, 7.75, 6.82], [8.17, 1.47, 5.52], [3.41, 5.18, 6.67], [9.84, 9.63, 4.29], [8.53, 5.7, 3.22], [2.53, 5.88, 2.59], [6.95, 6.08, 6.96], [0.66, 6.79, 4.19], [6.41, 5.28, 1.73], [8.18, 7.28, 5.15], [1.64, 5.75, 0.3], [8.57, 8.33, 2.82], [2.98, 4.3, 8.77], [8.74, 4.58, 1.05], [0.1, 3.29, 5.89], [4.04, 2.1, 8.9], [1.4, 1.93, 4.2], [4.92, 0.69, 4.53], [2.88, 9.79, 9.87], [4.84, 7.16, 2.53]]}}, "density": {"method": "The volume that VASP's r²SCAN gave after the learned potential's quench.", "known_error": "Against 31 measured amorphous metals it was 3% high on average, and its root-mean-square error in a change was 9%.", "g_per_cm3": 7.62}}